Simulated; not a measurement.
{"formula": "ZrTi2In4", "space_group": "I4/mmm", "property": "orbital make-up of the electronic states", "method": {"name": "r²SCAN, with Löwdin's projections of the states", "program": "our DFT code", "known_error": "In our tests on 61 crystals, our DFT code and VASP agreed within 0.05 eV on a centre and 1 point on a share nine times in ten, but another choice of orbitals often changes a share by 10 to 60% of itself, and typically moves a centre by 0.1 eV, or by 0.3 for an early metal's d and 0.7 for a metal's p."}, "notes": ["Our DFT code projects the states on free atoms' orbitals, made orthogonal by Löwdin's method, and our own script averages over energy, so counts and shares are approximate.", "A shell's centre is the mean energy of the middle 80% of its filled states, over all its element's atoms, and its marks are the means around their 10% and 90% points. Its count includes its share of the bonds, so a formally empty shell has one too.", "Energies are from the Fermi level, and states are counted down to −17 eV. A shell may have gaps between its marks, so its centre is a mean and needn't be a level. Weight in a distant band can pull a mark far out, and the centre too.", "Densities of states are of both spins, and are converged to about 5%, except beside narrow peaks and in dips. Those at the Fermi level are averaged over about 0.1 eV, so beside a steep edge they take in its tail.", "The rest of the states lies in shells that aren't named, such as most elements' outer s, or in no orbital, as between the atoms. Most metals' empty p shells aren't projected on, so their neighbours' counts and shares take in part of that weight.", "These states are calculated without spin–orbit coupling, which would split In 5p."], "caution": "The crystal's structure or ground state is in some doubt; see the notes after the results.", "structure": {"cell": {"a": 7.105, "c": 5.779}, "sites": [["Zr", "2a", 0, 0, 0], ["Ti", "4d", 0, 0.5, 0.25], ["In", "8h", 0.2979, 0.2979, 0]], "relaxed_in": "r²SCAN", "starting_structure": "a calculated one from the Alexandria database"}, "values": {"filled_shells": {"Zr 4d": {"electrons_per_atom": 3.1, "centre_eV": -1.49, "lower_mark_eV": -5.0, "upper_mark_eV": -0.2}, "Ti 3d": {"electrons_per_atom": 2.9, "centre_eV": -1.39, "lower_mark_eV": -3.9, "upper_mark_eV": -0.2}, "In 5s": {"electrons_per_atom": 1.1, "centre_eV": -6.26, "lower_mark_eV": -8.8, "upper_mark_eV": -2.6}, "In 5p": {"electrons_per_atom": 2.3, "centre_eV": -3.1, "lower_mark_eV": -7.1, "upper_mark_eV": -1.0}}, "states_at_the_fermi_level_per_eV_per_atom": 0.68, "mean_states_per_eV_per_atom_in_ranges_from_the_fermi_level": {"−1.5 to 0 eV": 0.71, "−0.3 to 0 eV": 0.68, "0 to 0.3 eV": 0.65, "0 to 1.5 eV": 0.74}, "shares_at_the_fermi_level_percent": {"Ti 3d": 50, "Zr 4d": 31, "In 5p": 14, "In 5s": 1, "the rest": 4}, "states_at_the_fermi_level_per_eV_per_atom_of_its_element": {"Zr 4d": 1.46, "Ti 3d": 1.18, "In 5s": 0.013, "In 5p": 0.17}}, "ground_state": {"method": "r²SCAN", "program": "our DFT code", "energy_above_hull_meV_per_atom": 70, "magnetic_order": "ferromagnetic", "kind_of_order_is_decided_in_this_method": false}, "notes_on_the_results": {"notes": ["Within 1.5 eV of the Fermi level the density of states, per eV and atom and averaged over about 0.1 eV, is highest (0.99) at +1.40 eV. Within 1.5 eV of the Fermi level it is lowest (0.57) at +0.45 eV.", "The remaining notes are on the crystal's structure and ground state.", "The magnetic order is undecided, since the lowest states are too close to rank with confidence. DFT often gives a metal weak moments that the real one lacks, so this one's may not be real."]}, "run_times": {"this_property": ["Our DFT code, r²SCAN single point with density of states (7 atoms, 8×8×8 k-mesh, 15×15×15 k-mesh for the density of states, spin-polarised): 39 s on 16 vCPUs (AMD EPYC)."]}}